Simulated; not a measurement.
{"formula": "MgZr6Sb2", "space_group": "P-62m", "property": "electric field gradients and quadrupole couplings", "method": {"name": "r²SCAN", "program": "dft", "known_error": "In our tests on 74 crystals, 83 quadrupole couplings of various elements lay typically 10% from the measured ones, and within 25% four times in five, though small ones can be far off."}, "notes": ["The gradients are for atoms at rest. Vzz is the tensor's principal value of largest size. A coupling is the size of eQVzz/h, for the isotope's tabulated quadrupole moment Q (Stone, IAEA, INDC(NDS)-0833, 2021). A site's number counts its element's sites in the structure's order.", "Spin–orbit coupling is left out, which can move the gradients at and beside Sb. In our tests it moved some heavy elements' by next to nothing, and Bi's in Bi₂Se₃ by over half."], "caution": "Some of these results are doubtful; see the notes after them.", "values": {"sites": {"Mg": {"Vzz_1e21_V_per_m2": -0.44, "asymmetry": 0.0, "isotope": "25Mg", "quadrupole_coupling_size_MHz": 2.14, "highest_NQR_line_MHz": 0.642}, "Zr1": {"Vzz_1e21_V_per_m2": -7.62, "asymmetry": 0.35, "isotope": "91Zr", "quadrupole_coupling_size_MHz": 32.4, "highest_NQR_line_MHz": 9.52}, "Zr2": {"Vzz_1e21_V_per_m2": -1.95, "asymmetry": 0.56, "isotope": "91Zr", "quadrupole_coupling_size_MHz": 8.31, "highest_NQR_line_MHz": 2.36}, "Sb": {"Vzz_1e21_V_per_m2": 5.11, "asymmetry": 0.0, "Vzz_axis": "along c", "isotope": "121Sb", "quadrupole_coupling_size_MHz": 67.2, "highest_NQR_line_MHz": 20.1}}}, "structure": {"cell": {"a": 7.75, "c": 3.931}, "sites": [["Mg", "1a", 0, 0, 0], ["Zr", "3f", 0.4092, 0, 0], ["Zr", "3g", 0.7492, 0, 0.5], ["Sb", "2d", "1/3", "2/3", 0.5]], "relaxed_in": "r²SCAN", "starting_structure": "a calculated one from the Alexandria database"}, "ground_state": {"method": "r²SCAN", "program": "dft", "energy_above_hull_meV_per_atom": 94, "magnetic_order": "none"}, "notes_on_the_results": {"notes": ["By Löwdin's projections, Sb's p orbital along the axis of Vzz holds 1.24 electrons, and the two across it 1.29 each on average. These counts move charge from anions to cations, so they compare only between sites with like neighbours, and to about 0.03 electron. In our tests an imbalance of under 0.2 electron followed the gradient poorly.", "At Mg, Zr1 and Zr2, a coarser mesh of k-points may change the gradient by up to a quarter, or by 0.04 × 10²¹ V/m² where it is small."]}, "run_times": {"this_property": ["r²SCAN single point with electric field gradients (9 atoms, 2,541 k-points): 29 s on 16 vCPUs (Intel Xeon).", "r²SCAN single point with electric field gradients (9 atoms, 1,024 k-points): 49 s on 4 vCPUs (Intel Xeon).", "r²SCAN single point (9 atoms, 637 k-points): 55 s on 4 vCPUs (Intel Xeon).", "Together these used 15 vCPU-minutes."]}}